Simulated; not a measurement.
{"formula": "KEuSiS4", "space_group": "P2_1/m", "property": "plasma frequency and Fermi velocity", "method": {"name": "r²SCAN", "program": "The DFT code and BoltzTraP2 26.3.1", "known_error": "In our tests on 28 metals, its plasma frequencies missed the measured ones by 13% in the median and were mostly too high, most of all in the magnets Fe and FeSn, at 1.7 and 2.6 times the measured."}, "notes": ["BoltzTraP2 interpolated the bands from 1194 irreducible k-points. The sums over the Fermi surface are at 300 K, without spin–orbit coupling. The plasma frequency is Drude's, unscreened. All electrons are taken to have one mean free path λ, which isn't calculated. Correlations that make electrons heavier are left out.", "r²SCAN puts europium's filled 4f states too high, so the real crystal may be a semiconductor, with no Fermi surface.", "These are the figures of the magnetic order that is given, and can change much with that order.", "The remaining notes are on the crystal's structure and ground state.", "r²SCAN can make the volume of a compound of divalent Eu 5% too small. It also binds trivalent Eu too weakly, by about 0.6 eV for each Eu atom beyond its usual error, in our test against measurement.", "r²SCAN can choose the wrong magnetic order in a metal."], "caution": "Some of these results are doubtful; see the notes after them.", "structure": {"cell": {"a": 6.616, "b": 6.445, "c": 8.693, "beta": 107.23}, "sites": [["K", "2e", 0.2272, 0.25, 0.4363], ["Eu", "2e", 0.2641, 0.25, 0.9451], ["Si", "2e", 0.7223, 0.25, 0.8196], ["S", "2e", 0.9052, 0.25, 0.0653], ["S", "2e", 0.9107, 0.25, 0.6633], ["S", "4f", 0.5051, 0.5021, 0.7783]], "relaxed_in": "r²SCAN", "starting_structure": "a calculated one from the Open Quantum Materials Database"}, "values": {"plasma_frequency_eV": 1.14, "rms_fermi_velocity_1e5_m_per_s": 1.29, "resistivity_times_mean_free_path_1e-16_ohm_m2": 69.0, "lowest_plasma_frequency_eV": 0.23, "highest_plasma_frequency_eV": 1.89, "resistivity_times_mean_free_path_along_best_axis_1e-16_ohm_m2": 30.1, "resistivity_times_mean_free_path_along_worst_axis_1e-16_ohm_m2": 626, "spin_polarisation_of_current_percent": 91}, "ground_state": {"method": "r²SCAN", "program": "dft", "energy_above_hull_meV_per_atom": 11, "magnetic_order": "ferromagnetic", "kind_of_order_is_decided_in_this_method": false}, "notes_on_the_results": {"notes": ["The plasma frequency is 1.89 eV along b, 0.54 at 2° from a and 0.23 at 2° from the normal to the ab plane, with a root mean square of 1.14.", "The resistivity times λ is 30.1 × 10⁻¹⁶ Ω m² along b, 115 along a and 626 normal to the ab plane, with a harmonic mean of 69.0.", "The mean plasma frequency is 1.12 eV for the majority spin and 0.24 eV for the minority spin, which add in squares. In these sums the two spins have 0.74 and 0.03 states per eV and atom, with root-mean-square velocities of 1.28 and 1.42 × 10⁵ m/s. With one relaxation time, the current's spin polarisation is 91%, in favour of the majority spin.", "Its free electrons move almost only along one direction. Such a metal often opens a gap by a Peierls distortion, which needs a larger cell or less symmetry than the relaxation allows.", "The remaining notes are on the crystal's structure and ground state.", "The crystal lies 11 meV per atom above another structure of this formula, a measured one (COD 4319634) in space group P2_1.", "Its Eu has a moment of about 6 μB, which marks it as trivalent, or nearly so. The real trivalent ion has no moment in its ground state, since its orbital moment, which is left out here, cancels its spin. r²SCAN also puts its one empty majority-spin 4f level at or just above the Fermi level, which closes any real gap or makes it far too narrow.", "The magnetic order is undecided, since the lowest states are too close to rank with confidence.", "r²SCAN puts europium's filled 4f states too high, which often closes a gap, and then makes its magnetic order unreliable. In that functional the crystal's electrons nearly fill whole bands, so the real one may well be a semiconductor."]}, "run_times": {"this_property": ["r²SCAN single point with band energies, 9 runs (14 atoms, 240 k-points, spin-polarised): from 34 s (bands at 63 k-points) to 76 s (bands at 436 k-points) on 16 vCPUs (AMD EPYC), summing to 8.1 min.", "BoltzTraP2, band interpolation and Boltzmann transport, 4 runs (14 atoms): from 3 s (11 bands, 63 irreducible k-points) to 9 s (11 bands, 1,194 irreducible k-points) on 4 vCPUs (AMD EPYC), summing to 20 s.", "Together these used 2.2 vCPU-hours."]}}